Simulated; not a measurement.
{"formula": "Sr2MgGa", "space_group": "Fm-3m", "property": "plasma frequency and Fermi velocity", "method": {"name": "r²SCAN", "program": "The DFT code and BoltzTraP2 26.3.1", "known_error": "In our tests on 28 metals, its plasma frequencies missed the measured ones by 13% in the median and were mostly too high, most of all in the magnets Fe and FeSn, at 1.7 and 2.6 times the measured."}, "notes": ["BoltzTraP2 interpolated the bands from 364 irreducible k-points. The sums over the Fermi surface are at 300 K, without spin–orbit coupling. The plasma frequency is Drude's, unscreened. All electrons are taken to have one mean free path λ, which isn't calculated. Correlations that make electrons heavier are left out."], "caution": "The crystal's structure or ground state is in some doubt; see the notes after the results.", "structure": {"cell": {"a": 8.019}, "sites": [["Sr", "8c", 0.25, 0.25, 0.25], ["Mg", "4a", 0, 0, 0], ["Ga", "4b", 0.5, 0.5, 0.5]], "relaxed_in": "r²SCAN", "starting_structure": "a calculated one from the Alexandria database"}, "values": {"plasma_frequency_eV": 4.2, "rms_fermi_velocity_1e5_m_per_s": 5.55, "resistivity_times_mean_free_path_1e-16_ohm_m2": 16.5}, "ground_state": {"method": "r²SCAN", "program": "dft", "energy_above_hull_meV_per_atom": 92, "magnetic_order": "none"}, "notes_on_the_results": {"notes": ["On their own k-mesh, these sums have 0.71 states per eV and atom at the Fermi level.", "The remaining notes are on the crystal's structure and ground state.", "Another structure of this formula, one from Alexandria in space group P4/mmm, lies 21 meV per atom below the crystal."]}, "run_times": {"this_property": ["r²SCAN single point with band energies, 7 runs (4 atoms, 7×7×7 k-mesh): from 6 s (bands at 364 k-points) to 18 s (bands at 320 k-points) on 4 vCPUs, summing to 72 s.", "BoltzTraP2, band interpolation and Boltzmann transport, 4 runs (4 atoms, 3 bands): from 6 s (29 irreducible k-points) to 9 s (364 irreducible k-points) on 4 vCPUs (AMD EPYC), summing to 28 s.", "Together these used 6.7 vCPU-minutes."]}}